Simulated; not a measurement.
{"formula": "BiZr2O2", "space_group": "I4/mmm", "property": "plasma frequency and Fermi velocity", "method": {"name": "r²SCAN", "program": "The DFT code and BoltzTraP2 26.3.1", "known_error": "In our tests on 28 metals, its plasma frequencies missed the measured ones by 13% in the median and were mostly too high, most of all in the magnets Fe and FeSn, at 1.7 and 2.6 times the measured."}, "notes": ["BoltzTraP2 interpolated the bands from 244 irreducible k-points. The sums over the Fermi surface are at 300 K, without spin–orbit coupling. The plasma frequency is Drude's, unscreened. All electrons are taken to have one mean free path λ, which isn't calculated. Correlations that make electrons heavier are left out."], "structure": {"cell": {"a": 3.762, "c": 11.509}, "sites": [["Bi", "2a", 0, 0, 0], ["Zr", "4e", 0, 0, 0.3476], ["O", "4d", 0, 0.5, 0.25]], "relaxed_in": "r²SCAN", "starting_structure": "a calculated one from the Alexandria database"}, "values": {"plasma_frequency_eV": 2.89, "rms_fermi_velocity_1e5_m_per_s": 4.1, "resistivity_times_mean_free_path_1e-16_ohm_m2": 25.9, "lowest_plasma_frequency_eV": 1.83, "highest_plasma_frequency_eV": 3.29, "resistivity_times_mean_free_path_along_best_axis_1e-16_ohm_m2": 20.2, "resistivity_times_mean_free_path_along_worst_axis_1e-16_ohm_m2": 58.7}, "ground_state": {"method": "r²SCAN", "program": "dft", "energy_above_hull_meV_per_atom": 67, "magnetic_order": "none"}, "notes_on_the_results": {"notes": ["The plasma frequency is 3.29 eV in the ab plane and 1.83 along c, with a root mean square of 2.89. On their own k-mesh, these sums have 0.31 states per eV and atom at the Fermi level.", "The resistivity times λ is 20.2 × 10⁻¹⁶ Ω m² in the ab plane and 58.7 along c, with a harmonic mean of 25.9."]}, "run_times": {"this_property": ["r²SCAN single point with band energies, 3 runs (5 atoms, 576 k-points): from 17 s (bands at 89 k-points) to 27 s (bands at 320 k-points) on 4 vCPUs (Intel Xeon), summing to 69 s.", "BoltzTraP2, band interpolation and Boltzmann transport, 2 runs (5 atoms, 2 bands): 3 s (89 irreducible k-points) and 3 s (244 irreducible k-points) on 4 vCPUs (AMD EPYC).", "Together these used 5.0 vCPU-minutes."]}}